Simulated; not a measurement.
{"formula": "BeS", "space_group": "R3m", "property": "point defect", "of": {"defect": "P on S's site", "site": ["S", "3a", 0, 0, 0.6959]}, "method": {"name": "r²SCAN supercell at one k-point, searched from several starting structures in PBEsol, corrected for its size, and set against HSE06's band edges", "program": "VASP 6.6.1, with our DFT code for the band edges and the permittivity, and pydefect 0.10.1 for the correction", "known_error": "Twenty-four acceptors' levels were 0.26 eV from measured ones on average, and mostly too deep; formation energies were 0.5 eV off for Schottky and Frenkel pairs, nearly all in halides, and a like calculation of neutral oxygen vacancies was 0.8 eV off."}, "notes": ["Only the nearest neighbours are listed, so longer bonds may be left out.", "The remaining notes are on the crystal's structure and ground state.", "The gap in r²SCAN is typically 20 to 30% too narrow, by our tests."], "caution": "Some of these results are doubtful; see the notes after them.", "structure": {"cell": {"a": 3.442, "c": 168.76}, "sites": [["Be", "3a", 0, 0, 0], ["Be", "3a", 0, 0, 0.0334], ["Be", "3a", 0, 0, 0.0668], ["Be", "3a", 0, 0, 0.1168], ["Be", "3a", 0, 0, 0.1668], ["Be", "3a", 0, 0, 0.2167], ["Be", "3a", 0, 0, 0.2667], ["Be", "3a", 0, 0, 0.3167], ["Be", "3a", 0, 0, 0.3834], ["Be", "3a", 0, 0, 0.4335], ["Be", "3a", 0, 0, 0.4834], ["Be", "3a", 0, 0, 0.5334], ["Be", "3a", 0, 0, 0.5834], ["Be", "3a", 0, 0, 0.6334], ["Be", "3a", 0, 0, 0.6834], ["Be", "3a", 0, 0, 0.7501], ["Be", "3a", 0, 0, 0.8001], ["Be", "3a", 0, 0, 0.8501], ["Be", "3a", 0, 0, 0.9001], ["Be", "3a", 0, 0, 0.95], ["S", "3a", 0, 0, 0.0125], ["S", "3a", 0, 0, 0.0459], ["S", "3a", 0, 0, 0.0793], ["S", "3a", 0, 0, 0.1293], ["S", "3a", 0, 0, 0.1793], ["S", "3a", 0, 0, 0.2292], ["S", "3a", 0, 0, 0.2792], ["S", "3a", 0, 0, 0.3292], ["S", "3a", 0, 0, 0.396], ["S", "3a", 0, 0, 0.446], ["S", "3a", 0, 0, 0.4959], ["S", "3a", 0, 0, 0.5459], ["S", "3a", 0, 0, 0.5959], ["S", "3a", 0, 0, 0.6458], ["S", "3a", 0, 0, 0.6959], ["S", "3a", 0, 0, 0.7626], ["S", "3a", 0, 0, 0.8126], ["S", "3a", 0, 0, 0.8626], ["S", "3a", 0, 0, 0.9126], ["S", "3a", 0, 0, 0.9625]], "relaxed_in": "r²SCAN", "starting_structure": "a guess, made by putting other elements into another crystal's structure, and relaxing or resizing it with learned potentials"}, "values": {"stable_charges": null, "transition_levels": null, "formation_energy_with_fermi_level_at_valence_band_top_eV": null, "formation_energy_with_fermi_level_in_mid_gap_eV": null}, "ground_state": {"method": "r²SCAN", "program": "our DFT code", "energy_above_hull_meV_per_atom": 0, "magnetic_order": "none"}, "notes_on_the_results": {"notes": ["Charges from +1 to −1 were calculated, in a supercell of 640 atoms whose images lie 13.8 Å apart. There, at one mean-value k-point, away from Γ, VASP relaxed eleven defect structures with PBEsol, and then, with r²SCAN, the best at each charge that the defect held. A relaxation stops, often at its first step in the second functional, once it is predicted to gain under 4 meV more in the first or 8 meV in the second, and that gain is counted. One that runs out of steps may have up to 50 meV left. The size correction (after Kumagai and Oba) uses a static permittivity of 7.1. Of three sites it is on the one that is lowest at a charge of −1, by 0.02 and 0.02 eV in PBEsol. Its other charges were started only there, and on another site its levels may differ. Of the 20 sites that S has, only three were calculated.", "The band edges are HSE06's, by our DFT code, 4.1 eV apart. Aligned by the mean electrostatic potential, HSE06's valence-band top lies 0.45 eV below r²SCAN's, and its conduction-band bottom 0.04 eV above r²SCAN's, whose gap is 3.61 eV with the supercell's settings. Unless it is said below, a deep level stays put while those edges move, so its depth changes by that edge's shift.", "The defect's levels aren't settled, since at a charge of +1 a run didn't finish or didn't settle.", "The study goes on without counting those runs of the defect, so none of the numbers below is settled. As the Fermi level rises through the gap, the defect's charge goes from +1 to 0, then −1. (+1/0) lies 0.47 eV above the valence-band top and 3.64 eV below the conduction-band bottom. (0/−1) lies 1.39 eV above the valence-band top and 2.71 eV below the conduction-band bottom. A missing state could only deepen the acceptor level.", "At a charge of −1, it has 4 Be at 2.07 Å, where S had 4 Be at 2.11 Å. At a charge of 0, with one unpaired electron and 45% of the atoms' spin on one P, it has 4 Be at 2.11 to 2.33 Å, where S had 4 Be at 2.11 Å. At a charge of +1, it has 4 Be at 2.11 to 2.46 Å, where S had 4 Be at 2.11 Å.", "Formation energy, not settled: 0.99 eV with the Fermi level in mid-gap (1.18 eV at the valence-band top and −1.07 eV at the conduction-band bottom), under the conditions of growth that favour the defect most, with chemical potentials, counted from the elements at 0 K, of −0.49 eV for P and −2.21 eV for S, in equilibrium with solid Be₃P₂ (structure by analogy) and solid BeP₂ from the Materials Project. Where the energy is below zero, the defect would form until it had moved the Fermi level.", "At a charge of 0 the defect can capture an electron from the conduction-band bottom, which frees 2.71 eV. Its luminescence isn't settled, since its levels aren't, so these numbers are only for information. The atoms then move, by 1.3 amu^½ Å in mass-weighted distance, and give 0.59 eV to phonons, so the emission peaks at 2.12 eV. By the forces that set off that motion, the phonons' mean energy is 70 meV, and so the Huang–Rhys factor is 8.4. That makes the band 0.48 eV wide at half its height in the cold, and 0.51 eV at 300 K. The two states' parabolas cross 1.9 eV up, which is the classical barrier to capture without light. Any error in HSE06's gap passes into these energies.", "At a charge of +1 at least one starting structure didn't settle, or rearranged the whole cell, and is left out.", "Another form of this crystal is 1 meV per atom lower, so this one may be unstable to a distortion that this supercell can't hold."]}, "run_times": {"this_property": ["Our DFT code, r²SCAN single point (40 atoms, 49 k-points): 8 s on 16 vCPUs (Intel Xeon).", "Our DFT code, HSE06 single point with band energies (40 atoms, 49 k-points, bands at 1 k-point): 2.0 min on 32 vCPUs (Intel Xeon).", "Our DFT code, r²SCAN single point with band energies (40 atoms, 100 k-points, bands at 4 k-points): 27 s on 16 vCPUs (Intel Xeon).", "Our DFT code, r²SCAN DFPT Γ-point phonons, permittivity and Born charges with their ground state (40 atoms, 49 k-points, 240-point k-mesh for the field's response in a reduced basis): 77 min on 16 vCPUs (Intel Xeon).", "pydefect, finite-size charge corrections, 11 runs: 10 to 26 s each on 4 vCPUs (AMD EPYC), summing to 2.4 min.", "Its runs, timed or not, include those on the perfect crystal, and any on an element, but not those behind its hull of competing phases."]}}